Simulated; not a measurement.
{"material": "amorphous SiO₂/largely crystalline HfO₂ with an oxide layer of 75% Mo and 25% Ba", "family": "dipole layers between amorphous silica and largely crystalline hafnia", "design": {"dopant": "Mo", "codopant": "Ba", "share": 25}, "added_cations_1e14_per_cm2": {"Ba": 1.81, "Mo": 5.44}, "method": "Learned potentials made this structure. NEP89 quenched the two films, and PET-MAD relaxed them, and then, with every mass set to 25 u, melted the middle of the stack at 5000 K, held it at 3200 K for 4.5 ps, cooled it to 1400 K in 9 ps and then to 100 K, and relaxed it. r²SCAN at 500 eV (PAW, Γ point, dipole correction) then relaxed it for up to 12 steps, towards 0.12 eV/Å. Atoms tagged 0 stayed where the potentials put them, and those tagged 2 moved as one body. The undoped stacks' and crystalline oxides' values were calculated beforehand in the DFT code, with the same PAW files. A threshold shift is the vacuum step of a blank, which is the same stack with a layer of HfO₂, less this stack's.", "check_against_measurements": "This method missed its check: for six elements, differences between mean shifts were 0.32 V off, where 0.25 was allowed and predicting no change gives 0.44. That supports a large change's direction, and not its size. The other quantities are unchecked. No measured shift was compared for Ba. No measured shift was compared for Mo.", "limits": "There is no silicon channel, gate metal or fixed charge, and the layer was put at the interface by hand. The potentials have no explicit long-range electrostatics. PET-MAD's energies favour large dipoles more than r²SCAN's do, so it probably exaggerates differences between layers. The slab's free faces can set its gap. The melt's height is fixed by an assumed volume for each oxide, which the added thickness mostly repeats.", "note": "This is one small glass. Its step scatters from glass to glass by 0.6 to 1.2 V, depending on the layer, so only the mean of many is a prediction. A state's shares are as the DFT code divides it among the atoms, and another division would give other shares.", "zero_of_the_shifts": "The blank only adds HfO₂ to HfO₂, which should shift nothing, yet its vacuum step lies 0.26 ± 0.05 V from that of the stack with no layer, for an unknown cause. So the zero of these shifts is unsure by about that much, and those from the blank were mostly more negative than the measured ones.", "threshold_shift_of_all_cells_V": {"mean": -0.727, "standard_error": 0.089, "cells": 125, "mean_from_the_stack_with_no_layer": -0.458}, "r2SCAN": {"vacuum_step_hafnia_less_silica_eV": -0.936, "slab_gap_eV": 3.206, "highest_filled_state_shares": {"Si": 0.0, "O": 0.95, "Hf": 0.05, "Mo": 0.0, "Ba": 0.0}, "lowest_empty_state_shares": {"Si": 0.0, "O": 0.41, "Hf": 0.01, "Mo": 0.57, "Ba": 0.01}, "threshold_shift_V": -0.848, "largest_force_left_eV_per_angstrom": 0.054, "dopants": {"Ba": {"effective_coordination_number": 6.99, "oxygen_bond_angstrom": 2.762, "share_of_its_oxygens_on_Si": 0.15, "share_of_its_oxygens_on_Hf": 0.38}, "Mo": {"effective_coordination_number": 3.85, "oxygen_bond_angstrom": 1.777, "share_of_its_oxygens_on_Si": 0.08, "share_of_its_oxygens_on_Hf": 0.42}}, "Si_O_Si_bridges": 47, "oxygens_on_one_Si": 2, "O_O_bonds": 0}, "structure_from_the_learned_potentials": {"cell_angstrom": [10.5, 10.5, 31.0], "elements": "Si Si Si O O Si O Si O O O O O Si O Si O Si O O O Si O O Si O O O O O Si Si Si O Si Si O Si O O O O Si O Si O O O O O Si Si O O O Si Si O O O Si O O Si O O O O O O O O O O Hf O Hf Hf Hf O O Hf O O O O O O Hf Hf O Hf Hf O O Hf Hf O O Hf Hf Hf O O O Hf O Hf O Hf Hf O O O O O Hf O O Hf O O O O O O O O O O Hf O O O O O Hf O O Hf O O O Hf O O O Mo O O Mo Ba Mo O O O O Mo Mo O O O O O O O Ba Mo O O O O", "tags": "0111111110000101010111011111001000110011111001111100000000010000100101112111222211211221122121221212212121112212111211221111212112112221212222211111111111111111111111111111", "positions_angstrom": [[6.223, 4.49, 6.757], [6.284, 4.411, 9.827], [8.436, 2.525, 10.661], [4.168, 3.032, 12.494], [0.816, 6.64, 13.804], [1.408, 5.565, 10.77], [1.093, 4.912, 9.343], [0.288, 8.016, 13.142], [0.044, 5.586, 11.63], [4.187, 0.811, 6.107], [7.568, 8.087, 6.208], [6.368, 3.982, 8.285], [7.666, 4.291, 6.009], [5.014, 7.279, 12.591], [9.73, 7.758, 7.69], [4.439, 1.474, 12.22], [4.166, 2.169, 8.301], [7.274, 0.606, 12.31], [9.373, 4.705, 7.944], [8.471, 1.674, 12.058], [3.948, 8.374, 13.199], [2.806, 9.502, 12.8], [4.89, 8.663, 6.562], [3.435, 0.483, 13.05], [7.792, 8.276, 12.796], [7.047, 5.806, 10.045], [7.781, 7.957, 11.198], [6.918, 10.448, 10.886], [3.679, 10.112, 8.4], [10.27, 10.38, 7.417], [7.505, 0.178, 9.401], [9.988, 9.17, 8.431], [6.169, 7.696, 7.017], [6.127, 0.39, 8.582], [6.645, 7.353, 10.173], [4.028, 4.501, 11.832], [9.416, 6.224, 5.66], [9.2, 7.764, 6.155], [9.718, 3.418, 10.331], [2.466, 4.696, 11.6], [0.816, 8.31, 16.249], [0.207, 8.336, 11.526], [1.455, 8.476, 10.488], [8.571, 9.499, 9.108], [10.389, 3.931, 8.956], [5.251, 7.567, 11.004], [8.372, 1.533, 9.379], [7.035, 3.313, 10.741], [2.089, 6.996, 10.414], [2.916, 10.118, 15.723], [9.216, 4.729, 6.314], [3.746, 9.859, 6.78], [6.428, 7.874, 8.641], [5.076, 3.48, 6.152], [2.205, 9.547, 6.24], [0.645, 10.102, 6.084], [0.906, 2.618, 6.414], [0.977, 9.071, 9.051], [0.717, 1.18, 5.612], [4.779, 4.525, 10.395], [3.995, 2.358, 6.681], [5.842, 6.102, 6.719], [2.51, 2.918, 6.288], [4.596, 0.791, 9.063], [4.419, 1.07, 10.646], [0.59, 2.769, 8.034], [10.373, 3.712, 5.738], [2.541, 9.438, 11.199], [10.183, 8.895, 5.389], [6.421, 7.587, 13.396], [5.896, 1.198, 12.911], [4.58, 5.728, 12.769], [9.755, 4.676, 23.789], [8.006, 3.38, 21.722], [8.054, 4.838, 20.208], [2.596, 6.12, 20.069], [1.006, 0.541, 24.082], [6.255, 8.449, 25.179], [2.751, 3.202, 25.181], [6.255, 9.923, 23.79], [4.396, 3.368, 21.627], [9.74, 2.278, 21.51], [6.255, 1.95, 23.596], [1.157, 0.778, 21.837], [4.643, 6.085, 21.727], [4.503, 1.906, 25.554], [1.005, 1.911, 25.554], [6.343, 8.928, 19.847], [6.218, 2.382, 21.494], [9.755, 3.204, 25.182], [2.756, 9.926, 23.796], [9.724, 7.488, 21.489], [6.252, 3.201, 25.181], [0.926, 6.063, 21.978], [1.005, 7.159, 25.555], [9.758, 8.454, 25.183], [4.572, 10.1, 20.249], [2.755, 1.953, 23.596], [9.77, 6.181, 19.969], [4.505, 0.539, 24.081], [4.503, 5.787, 24.075], [8.04, 10.24, 20.263], [6.258, 7.199, 23.592], [8.418, 9.425, 15.916], [8.001, 1.906, 25.552], [0.886, 10.004, 20.209], [4.642, 9.052, 18.154], [2.727, 2.215, 21.484], [8.006, 7.156, 25.548], [1.004, 5.792, 24.078], [6.353, 7.492, 21.513], [1.001, 4.353, 25.608], [2.746, 9.101, 20.118], [6.606, 7.591, 16.889], [4.611, 1.208, 17.241], [4.503, 4.347, 25.602], [0.931, 4.839, 20.295], [2.567, 3.567, 19.852], [9.761, 1.955, 23.598], [2.756, 8.451, 25.181], [4.608, 8.602, 21.658], [6.866, 6.614, 19.661], [8.02, 8.682, 21.724], [8.021, 0.871, 21.961], [8.003, 4.348, 25.604], [6.244, 0.952, 20.086], [9.757, 9.926, 23.794], [7.977, 6.066, 21.926], [9.724, 3.632, 19.941], [6.254, 4.673, 23.789], [2.764, 7.532, 21.475], [9.783, 0.878, 20.089], [4.506, 7.154, 25.548], [2.754, 7.203, 23.594], [9.766, 7.205, 23.595], [10.49, 0.503, 15.679], [8.004, 5.788, 24.077], [0.934, 8.568, 21.691], [2.752, 4.675, 23.793], [8.005, 0.537, 24.081], [4.507, 9.596, 25.606], [8.004, 9.598, 25.607], [1.007, 9.601, 25.611], [4.267, 4.774, 20.028], [1.214, 10.244, 18.146], [0.412, 3.503, 13.49], [9.606, 2.351, 17.188], [5.708, 7.63, 18.374], [8.115, 0.176, 18.163], [4.407, 0.803, 21.942], [3.494, 2.244, 18.067], [9.272, 7.427, 17.531], [1.321, 9.959, 16.384], [7.653, 9.853, 13.233], [0.694, 4.812, 18.094], [9.919, 4.884, 15.64], [8.37, 4.849, 17.981], [10.2, 5.033, 13.438], [8.674, 0.551, 16.502], [3.182, 1.145, 19.68], [6.226, 3.981, 20.072], [1.395, 9.187, 13.582], [9.192, 7.927, 13.522], [4.596, 6.293, 18.464], [9.696, 8.866, 19.823], [2.106, 2.365, 17.081], [5.501, 9.959, 15.491], [9.818, 4.103, 17.229], [0.994, 3.357, 21.77], [8.513, 4.891, 13.282], [7.429, 1.39, 15.663], [4.404, 3.768, 18.146]]}, "structure_after_r2SCAN": {"cell_angstrom": [10.5, 10.5, 31.0], "elements": "Si Si Si O O Si O Si O O O O O Si O Si O Si O O O Si O O Si O O O O O Si Si Si O Si Si O Si O O O O Si O Si O O O O O Si Si O O O Si Si O O O Si O O Si O O O O O O O O O O Hf O Hf Hf Hf O O Hf O O O O O O Hf Hf O Hf Hf O O Hf Hf O O Hf Hf Hf O O O Hf O Hf O Hf Hf O O O O O Hf O O Hf O O O O O O O O O O Hf O O O O O Hf O O Hf O O O Hf O O O Mo O O Mo Ba Mo O O O O Mo Mo O O O O O O O Ba Mo O O O O", "tags": "0111111110000101010111011111001000110011111001111100000000010000100101112111222211211221122121221212212121112212111211221111212112112221212222211111111111111111111111111111", "positions_angstrom": [[6.223, 4.49, 6.757], [6.321, 4.429, 9.825], [8.451, 2.523, 10.653], [4.248, 3.07, 12.491], [0.946, 6.703, 13.783], [1.441, 5.572, 10.758], [1.095, 4.911, 9.34], [0.373, 8.062, 13.14], [0.102, 5.596, 11.653], [4.187, 0.811, 6.107], [7.568, 8.087, 6.208], [6.368, 3.982, 8.285], [7.666, 4.291, 6.009], [5.078, 7.307, 12.597], [9.73, 7.758, 7.69], [4.489, 1.508, 12.212], [4.166, 2.169, 8.301], [7.313, 0.596, 12.3], [9.373, 4.705, 7.944], [8.504, 1.664, 12.04], [4.021, 8.418, 13.163], [2.878, 9.536, 12.759], [4.89, 8.663, 6.562], [3.449, 0.535, 12.989], [7.863, 8.27, 12.79], [7.112, 5.812, 10.021], [7.846, 7.956, 11.19], [6.941, 10.438, 10.883], [3.679, 10.112, 8.4], [10.27, 10.38, 7.417], [7.507, 0.183, 9.393], [9.988, 9.17, 8.431], [6.169, 7.696, 7.017], [6.127, 0.39, 8.582], [6.7, 7.356, 10.168], [4.078, 4.539, 11.834], [9.416, 6.224, 5.66], [9.2, 7.764, 6.155], [9.731, 3.418, 10.333], [2.517, 4.712, 11.576], [1.225, 8.59, 16.258], [0.263, 8.366, 11.525], [1.497, 8.485, 10.474], [8.571, 9.499, 9.108], [10.389, 3.931, 8.956], [5.317, 7.571, 11.007], [8.371, 1.54, 9.366], [7.059, 3.325, 10.74], [2.113, 7.0, 10.376], [3.308, 10.375, 15.668], [9.216, 4.729, 6.314], [3.746, 9.859, 6.78], [6.428, 7.874, 8.641], [5.076, 3.48, 6.152], [2.205, 9.547, 6.24], [0.645, 10.102, 6.084], [0.906, 2.618, 6.414], [0.977, 9.071, 9.051], [0.717, 1.18, 5.612], [4.825, 4.574, 10.396], [3.995, 2.358, 6.681], [5.842, 6.102, 6.719], [2.51, 2.918, 6.288], [4.596, 0.791, 9.063], [4.47, 1.106, 10.638], [0.59, 2.769, 8.034], [10.373, 3.712, 5.738], [2.608, 9.435, 11.157], [10.183, 8.895, 5.389], [6.499, 7.576, 13.389], [5.94, 1.194, 12.911], [4.613, 5.763, 12.779], [10.232, 5.041, 23.79], [8.485, 3.729, 21.723], [8.532, 5.172, 20.218], [3.072, 6.433, 20.056], [1.483, 0.906, 24.084], [6.732, 8.814, 25.18], [3.228, 3.567, 25.183], [6.732, 10.288, 23.791], [4.86, 3.716, 21.605], [10.215, 2.608, 21.504], [6.732, 2.315, 23.598], [1.607, 1.137, 21.851], [5.117, 6.445, 21.708], [4.98, 2.271, 25.556], [1.482, 2.276, 25.556], [6.793, 9.263, 19.856], [6.692, 2.725, 21.489], [10.232, 3.569, 25.183], [3.233, 10.291, 23.797], [10.208, 7.837, 21.495], [6.729, 3.566, 25.182], [1.417, 6.42, 21.966], [1.482, 7.524, 25.556], [10.235, 8.818, 25.185], [5.019, 10.434, 20.248], [3.232, 2.318, 23.597], [10.256, 6.507, 19.979], [4.982, 0.904, 24.082], [4.98, 6.152, 24.076], [8.512, 10.57, 20.266], [6.735, 7.564, 23.594], [8.952, 9.699, 15.846], [8.478, 2.271, 25.554], [1.374, 10.344, 20.224], [5.09, 9.339, 18.176], [3.19, 2.559, 21.5], [8.483, 7.521, 25.549], [1.481, 6.157, 24.08], [6.827, 7.844, 21.525], [1.478, 4.718, 25.609], [3.216, 9.392, 20.112], [7.098, 7.97, 16.898], [4.983, 1.447, 17.383], [4.98, 4.712, 25.604], [1.406, 5.172, 20.288], [3.027, 3.872, 19.827], [10.238, 2.32, 23.599], [3.233, 8.816, 25.183], [5.083, 8.965, 21.671], [7.402, 6.988, 19.656], [8.491, 9.037, 21.73], [8.487, 1.231, 21.954], [8.48, 4.713, 25.605], [6.712, 1.293, 20.082], [10.234, 10.29, 23.796], [8.456, 6.42, 21.928], [10.198, 3.951, 19.93], [6.731, 5.038, 23.791], [3.245, 7.852, 21.472], [10.246, 1.204, 20.082], [4.983, 7.519, 25.549], [3.231, 7.568, 23.596], [10.242, 7.57, 23.597], [10.94, 0.801, 15.675], [8.481, 6.153, 24.078], [1.416, 8.921, 21.706], [3.229, 5.04, 23.794], [8.482, 0.902, 24.083], [4.984, 9.961, 25.608], [8.48, 9.962, 25.608], [1.484, 9.966, 25.613], [4.736, 5.094, 19.997], [1.658, 10.536, 18.145], [0.565, 3.515, 13.494], [10.006, 2.578, 17.256], [6.209, 7.956, 18.391], [8.559, 0.358, 18.138], [4.878, 1.161, 21.934], [3.874, 2.561, 18.114], [9.731, 7.733, 17.586], [1.737, 10.236, 16.386], [7.706, 9.852, 13.23], [1.148, 5.091, 18.071], [10.308, 5.008, 15.647], [8.826, 5.14, 17.992], [10.357, 5.045, 13.488], [9.11, 0.808, 16.486], [3.534, 1.435, 19.72], [6.702, 4.338, 20.072], [1.474, 9.249, 13.554], [9.272, 7.941, 13.512], [5.131, 6.589, 18.472], [10.181, 9.195, 19.843], [2.535, 2.669, 17.064], [5.865, 10.216, 15.6], [10.253, 4.33, 17.28], [1.463, 3.717, 21.771], [8.67, 4.877, 13.44], [7.835, 1.611, 15.655], [4.836, 4.061, 18.136]]}, "run_times": ["melt and quench of 2 cells with the learned potential PET-MAD, 64 runs (172 atoms): 2,215 to 5,011 s each on 4 vCPUs (AMD EPYC, Intel Xeon).", "r²SCAN relaxation, 128 runs (172 atoms): 112 to 2,247 s each on 16 vCPUs (AMD EPYC, Intel Xeon).", "HSE06 single point, 4 runs (172 atoms): 556 to 752 s each on 16 vCPUs (AMD EPYC, Intel Xeon)."]}